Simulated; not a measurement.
{"formula": "Co3Cu2Ga8", "space_group": "Cmmm", "property": "plasma frequency and Fermi velocity", "method": {"name": "r²SCAN", "program": "The DFT code and BoltzTraP2 26.3.1", "known_error": "In our tests on 28 metals, its plasma frequencies missed the measured ones by 13% in the median and were mostly too high, most of all in the magnets Fe and FeSn, at 1.7 and 2.6 times the measured."}, "notes": ["BoltzTraP2 interpolated the bands from 1233 irreducible k-points. The sums over the Fermi surface are at 300 K, without spin–orbit coupling. The plasma frequency is Drude's, unscreened. All electrons are taken to have one mean free path λ, which isn't calculated. Correlations that make electrons heavier are left out.", "The remaining notes are on the crystal's structure and ground state.", "r²SCAN puts the magnetic metals Cr, Fe and Co too low in energy beside many of their compounds, so one that has been made can seem unstable, most of all where that element is among its competing phases."], "values": {"plasma_frequency_eV": 4.73, "rms_fermi_velocity_1e5_m_per_s": 6.0, "resistivity_times_mean_free_path_1e-16_ohm_m2": 13.9, "lowest_plasma_frequency_eV": 4.39, "highest_plasma_frequency_eV": 5.12, "resistivity_times_mean_free_path_along_best_axis_1e-16_ohm_m2": 11.9, "resistivity_times_mean_free_path_along_worst_axis_1e-16_ohm_m2": 15.9}, "structure": {"cell": {"a": 8.016, "b": 11.387, "c": 4.025}, "sites": [["Co", "2a", 0, 0, 0], ["Co", "4h", 0.2404, 0, 0.5], ["Cu", "4i", 0, 0.2459, 0], ["Ga", "4j", 0, 0.1268, 0.5], ["Ga", "4j", 0, 0.3832, 0.5], ["Ga", "8p", 0.2386, 0.3799, 0]], "relaxed_in": "r²SCAN", "starting_structure": "a calculated one from the Alexandria database"}, "ground_state": {"method": "r²SCAN", "program": "dft", "energy_above_hull_meV_per_atom": 62, "magnetic_order": "none"}, "notes_on_the_results": {"notes": ["The plasma frequency is 5.12 eV along c, 4.65 along a and 4.39 along b, with a root mean square of 4.73. On their own k-mesh, these sums have 0.34 states per eV and atom at the Fermi level.", "The resistivity times λ is 11.9 × 10⁻¹⁶ Ω m² along c, 14.4 along a and 15.9 along b, with a harmonic mean of 13.9."]}, "run_times": {"this_property": ["r²SCAN single point with band energies, 7 runs (13 atoms, 250 k-points): from 12 s (bands at 74 k-points) to 50 s (bands at 1,233 k-points) on 16 vCPUs, summing to 2.5 min.", "BoltzTraP2, band interpolation and Boltzmann transport, 4 runs (13 atoms, 7 bands): from 6 s (480 irreducible k-points) to 11 s (1,233 irreducible k-points) on 4 vCPUs (AMD EPYC), summing to 32 s.", "Together these used 43 vCPU-minutes."]}}